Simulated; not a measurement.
{"formula": "MnNi12Ge3", "space_group": "P4/mmm", "property": "Bader charges", "method": {"name": "r²SCAN, with Bader's analysis of the density", "program": "our DFT code", "known_error": "In our tests on over 100 crystals, our DFT code's and VASP's mean charges of an element differed by 0.01 e in the median, and by about 0.3 e at most, in perchlorates, where our DFT code's match a calculation with all the electrons."}, "notes": ["Sites are numbered by element in the order of the structure's list, and are given only where an element's atoms differ by 0.05 e or more.", "A Bader charge is not an oxidation state: in a salt it's usually smaller, and in an alloy it also counts how the atoms share the space.", "Our own script averages the atoms' charges, and gives any maximum of the density on a bond between two like atoms of a non-metal or metalloid to those atoms.", "Electrons between the atoms, as in an electride, count as an atom's unless the density has a maximum there.", "The remaining notes are on the crystal's structure and ground state.", "r²SCAN can give a metal moments that are too large, or that the real one lacks, and can choose the wrong order."], "caution": "The crystal's structure or ground state is in some doubt; see the notes after the results.", "structure": {"cell": {"a": 3.541, "c": 14.15}, "sites": [["Mn", "1a", 0, 0, 0], ["Ni", "1c", 0.5, 0.5, 0], ["Ni", "1d", 0.5, 0.5, 0.5], ["Ni", "2h", 0.5, 0.5, 0.252], ["Ni", "4i", 0, 0.5, 0.1259], ["Ni", "4i", 0, 0.5, 0.3751], ["Ge", "1b", 0, 0, 0.5], ["Ge", "2g", 0, 0, 0.249]], "relaxed_in": "r²SCAN", "starting_structure": "a calculated one from the Alexandria database"}, "values": {"mean_charges_e": {"Mn": 0.7, "Ni": -0.11, "Ge": 0.2}, "charges_of_unlike_sites_e": {"Ni1": -0.2, "Ni2": -0.07, "Ni3": -0.08, "Ni4": -0.15, "Ni5": -0.07}, "mean_basin_volumes_Å3": {"Mn": 10.0, "Ni": 10.9, "Ge": 12.4}}, "ground_state": {"method": "r²SCAN", "program": "our DFT code", "energy_above_hull_meV_per_atom": 12, "magnetic_order": "ferromagnetic", "kind_of_order_is_decided_in_this_method": false}, "notes_on_the_results": {"notes": ["The remaining notes are on the crystal's structure and ground state.", "The magnetic order is undecided, since the lowest states are too close to rank with confidence."]}, "run_times": {"this_property": ["Our DFT code, r²SCAN single point with Bader charges (16 atoms, 1,352 k-points, spin-polarised): 2.5 min on 16 vCPUs (Intel Xeon)."]}}